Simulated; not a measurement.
{"formula": "BaSr3Si2", "space_group": "Pmc2_1", "property": "Raman spectrum", "method": {"name": "harmonic modes at Γ, from force constants, Born charges and Raman tensors by perturbation theory in r²SCAN, with Placzek's formula for a powder's areas at 532 nm and 300 K, off resonance", "program": "The DFT code, with our own scripts for the modes, their symmetries and their areas", "known_error": "In our tests on 40 insulators, half of 110 measured Raman lines were met within 1.4%, and nine in ten within 7%."}, "notes": ["Strongest means of largest area. Widths aren't calculated, and a narrow line may stand taller.", "Only a few kinds of bond are examined in naming a mode's motion, so it may also stretch others.", "Stability away from Γ wasn't calculated."], "caution": "Some of these results are doubtful; see the notes after them.", "structure": {"cell": {"a": 5.198, "b": 9.618, "c": 8.353}, "sites": [["Ba", "2a", 0, 0.0756, 0], ["Sr", "2a", 0, 0.3314, 0.3726], ["Sr", "2b", 0.5, 0.174, 0.6678], ["Sr", "2b", 0.5, 0.4254, 0.0439], ["Si", "2a", 0, 0.3547, 0.7589], ["Si", "2b", 0.5, 0.1516, 0.2786]], "relaxed_in": "r²SCAN", "starting_structure": "a calculated one from the Alexandria database"}, "values": {"lines_allowed_by_symmetry": 33, "strongest_line_cm-1": null, "strongest_line_percent_of_area": null, "strongest_line_efficiency_1e-9_per_cm_per_sr": null, "total_efficiency_1e-9_per_cm_per_sr": null, "lines": [{"frequency_cm-1": 52, "symmetry": "A2", "area_percent_of_strongest": null, "kinetic_energy_and_motion": "Ba 73%, Sr 22%"}, {"frequency_cm-1": 53, "symmetry": "A1", "area_percent_of_strongest": null, "kinetic_energy_and_motion": "Ba 60%, Sr 37%"}, {"frequency_cm-1": 58, "symmetry": "B2", "area_percent_of_strongest": null, "kinetic_energy_and_motion": "Sr 59%, Ba 36%"}, {"frequency_cm-1": 58, "symmetry": "B1", "area_percent_of_strongest": null, "kinetic_energy_and_motion": "Sr 65%, Ba 31%"}, {"frequency_cm-1": 59, "symmetry": "A1", "area_percent_of_strongest": null, "kinetic_energy_and_motion": "Ba 53%, Sr 44%"}, {"frequency_cm-1": 70, "symmetry": "B2", "area_percent_of_strongest": null, "kinetic_energy_and_motion": "Sr 74%, Ba 25%"}, {"frequency_cm-1": 73, "symmetry": "A1", "area_percent_of_strongest": null, "kinetic_energy_and_motion": "Sr 82%, Ba 17%"}, {"frequency_cm-1": 74, "symmetry": "A2", "area_percent_of_strongest": null, "kinetic_energy_and_motion": "Sr 75%, Ba 23%"}, {"frequency_cm-1": 83, "symmetry": "A2", "area_percent_of_strongest": null, "kinetic_energy_and_motion": "Sr 82%, Si 17%"}, {"frequency_cm-1": 84, "symmetry": "B1", "area_percent_of_strongest": null, "kinetic_energy_and_motion": "Sr 47%, Ba 34%, Si 19%"}, {"frequency_cm-1": 90, "symmetry": "A1", "area_percent_of_strongest": null, "kinetic_energy_and_motion": "Sr 82%"}, {"frequency_cm-1": 91, "symmetry": "A1", "area_percent_of_strongest": null, "kinetic_energy_and_motion": "Sr 85%"}, {"frequency_cm-1": 93, "symmetry": "B2", "area_percent_of_strongest": null, "kinetic_energy_and_motion": "Ba 65%, Sr 32%"}, {"frequency_cm-1": 102, "symmetry": "A2", "area_percent_of_strongest": null, "kinetic_energy_and_motion": "Sr 80%, Si 19%"}, {"frequency_cm-1": 104, "symmetry": "B2", "area_percent_of_strongest": null, "kinetic_energy_and_motion": "Sr 95%"}, {"frequency_cm-1": 111, "symmetry": "B2", "area_percent_of_strongest": null, "kinetic_energy_and_motion": "Sr 89%"}, {"frequency_cm-1": 119, "symmetry": "B2", "area_percent_of_strongest": null, "kinetic_energy_and_motion": "Sr 67%, Ba 32%"}, {"frequency_cm-1": 120, "symmetry": "A1", "area_percent_of_strongest": null, "kinetic_energy_and_motion": "Sr 80%, Ba 18%"}, {"frequency_cm-1": 121, "symmetry": "B1", "area_percent_of_strongest": null, "kinetic_energy_and_motion": "Sr 79%, Si 16%"}, {"frequency_cm-1": 125, "symmetry": "A1", "area_percent_of_strongest": null, "kinetic_energy_and_motion": "Sr 94%"}, {"frequency_cm-1": 133, "symmetry": "B2", "area_percent_of_strongest": null, "kinetic_energy_and_motion": "Sr 96%"}, {"frequency_cm-1": 164, "symmetry": "A1", "area_percent_of_strongest": null, "kinetic_energy_and_motion": "Si 80%, Sr 17%; stretches Sr–Si"}, {"frequency_cm-1": 170, "symmetry": "B1", "area_percent_of_strongest": null, "kinetic_energy_and_motion": "Si 70%, Sr 30%; stretches Sr–Si"}, {"frequency_cm-1": 170, "symmetry": "A2", "area_percent_of_strongest": null, "kinetic_energy_and_motion": "Si 75%, Sr 25%; stretches Sr–Si"}, {"frequency_cm-1": 173, "symmetry": "A1", "area_percent_of_strongest": null, "kinetic_energy_and_motion": "Si 94%; stretches Sr–Si and Ba–Si"}, {"frequency_cm-1": 173, "symmetry": "B2", "area_percent_of_strongest": null, "kinetic_energy_and_motion": "Si 91%; stretches Sr–Si and Ba–Si"}, {"frequency_cm-1": 180, "symmetry": "B1", "area_percent_of_strongest": null, "kinetic_energy_and_motion": "Si 79%, Sr 21%; stretches Sr–Si and Ba–Si"}, {"frequency_cm-1": 187, "symmetry": "A2", "area_percent_of_strongest": null, "kinetic_energy_and_motion": "Si 82%, Sr 17%; stretches Ba–Si and Sr–Si"}, {"frequency_cm-1": 193, "symmetry": "B2", "area_percent_of_strongest": null, "kinetic_energy_and_motion": "Si 86%; stretches Sr–Si"}, {"frequency_cm-1": 203, "symmetry": "B2", "area_percent_of_strongest": null, "kinetic_energy_and_motion": "Si 96%; stretches Sr–Si and Ba–Si"}, {"frequency_cm-1": 204, "symmetry": "A1", "area_percent_of_strongest": null, "kinetic_energy_and_motion": "Si 87%; stretches Sr–Si"}, {"frequency_cm-1": 228, "symmetry": "B2", "area_percent_of_strongest": null, "kinetic_energy_and_motion": "Si 96%; stretches Sr–Si"}, {"frequency_cm-1": 230, "symmetry": "A1", "area_percent_of_strongest": null, "kinetic_energy_and_motion": "Si 95%; stretches Sr–Si"}], "optical_modes_by_where_symmetry_allows_them": {"Raman": "6A2", "Raman and infrared": "11A1 + 5B1 + 11B2"}, "mean_electronic_permittivity": 13.62}, "ground_state": {"method": "r²SCAN", "program": "dft", "energy_above_hull_meV_per_atom": 4, "magnetic_order": "none"}, "notes_on_the_results": {"notes": ["In r²SCAN the least direct gap is only 0.34 eV, under our limit of 0.7 eV, below which a response of third order depends strongly on the gap, and may not be converged. So the lines' areas are unsettled, and nothing that rests on them counts as a value.", "By the unsettled areas, the line of largest area, at 204 cm⁻¹ and of symmetry A1, has an efficiency of 20381 × 10⁻⁹ per cm and steradian, and 31% of the area of all the transverse lines. Together, they have 65759 × 10⁻⁹ per cm and steradian.", "In the vibration at 204 cm⁻¹, with the largest move of an atom taken as 0.1 Å, the first-order changes of length include −0.07 to +0.11 Å for Sr–Si (3.16 to 3.59 Å long, and changing most at 3.27) and −0.01 to +0.05 Å for Ba–Si (3.36 to 3.87 Å long, and changing most at 3.56).", "For the three strongest lines by the unsettled areas, the sites with at least 15% of the kinetic energy are: Si2 (59%) and Si1 (28%) in the A1 line at 204 cm⁻¹; Si2 (57%) and Si1 (37%) in the A1 line at 173 cm⁻¹; Ba (53%) and Sr3 (36%) in the A1 line at 59 cm⁻¹. An element's sites are numbered in the structure's order.", "With a least direct gap of only 0.34 eV in r²SCAN, the Raman strengths are rough, and in our test a gap of 1.2 eV gave ZnO the wrong strongest line. They grow fast as a gap narrows, so any error in the gap shows in them, and a laser of 2.33 eV that is near the real gap, or above it, gives other strengths, by resonance.", "Polar modes are given at their transverse frequencies, with only the Raman area that is scattered within about 15 cm⁻¹ of those. Their longitudinal and oblique waves scatter at other frequencies, up to 245 cm⁻¹, and are left out of the lines, the total and the shares.", "The remaining notes are on the crystal's structure and ground state.", "In r²SCAN, a gap as narrow as this crystal's is often half the real one, or less."]}, "run_times": {"this_property": ["r²SCAN DFPT Γ-point phonons, permittivity and Born charges with their ground state (12 atoms, 90 k-points, further k-points of its own for the field's response): 2.2 min on 16 vCPUs (AMD EPYC).", "r²SCAN DFPT Raman tensors and χ⁽²⁾ with their ground state (12 atoms, 45 k-points, 325-point k-mesh for the density and further k-points of its own for the field's response): 18 min on 16 vCPUs (AMD EPYC).", "Together these used 5.3 vCPU-hours."]}}